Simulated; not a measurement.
{"material": "amorphous Hf₇₅Si₁₃Ge₁₂ oxide", "nominal_atomic_percent": {"Ge": 4.0, "Hf": 25.0, "O": 66.67, "Si": 4.33}, "how_its_cells_were_made": "The learned potential PET-MAD-S 1.6 cooled 6 melts of about 100 atoms (starting temperature 4200 to 4400 K) at 93 to 97 K/ps, with its pressure corrected to DFT's, to 45% of their starting temperature, and then to 300 K in a few ps. VASP, in r²SCAN+rVV10 without spin, then relaxed each glass's atoms and volume at 0 K. Springs kept the hot anions from pairing. So fast a quench leaves more disorder than a real glass has, and the composition may really crystallise or unmix.", "cell": "Number 4 of 6. One cell's values scatter about the glass's.", "atoms_in_the_cell": {"Ge": 4, "Hf": 25, "O": 66, "Si": 4}, "structure": {"method": "A learned potential's quench, last relaxed in r²SCAN+rVV10 by our DFT code.", "cubic_cell_side_angstrom": 10.946, "positions_angstrom": {"Ge": [[6.72, 3.35, 9.77], [9.77, 1.37, 5.9], [5.25, 1.41, 5.32], [9.51, 9.36, 5.68]], "Hf": [[2.93, 3.54, 3.83], [1.81, 8.41, 4.22], [4.62, 9.34, 2.23], [9.45, 2.01, 8.81], [6.57, 3.11, 2.55], [6.74, 0.64, 10.81], [8.43, 5.3, 1.16], [10.72, 7.56, 7.62], [0.22, 5.87, 2.87], [2.63, 6.71, 0.25], [4.98, 6.08, 3.12], [8.24, 8.32, 10.13], [7.7, 0.11, 3.26], [4.78, 8.83, 9.99], [2.23, 1.1, 1.12], [3.87, 3.71, 0.21], [5.18, 6.1, 8.41], [7.37, 7.3, 6.23], [2.45, 5.97, 6.14], [10.39, 2.49, 2.55], [4.15, 9.43, 6.65], [7.62, 7.79, 2.87], [3.86, 1.39, 8.4], [10.52, 10.2, 1.78], [8.8, 5.17, 8.35]], "O": [[0.66, 8.94, 8.85], [5.75, 1.73, 9.44], [7.81, 3.41, 8.27], [4.12, 5.45, 6.98], [6.34, 9.63, 3.31], [9.81, 2.32, 4.46], [1.8, 4.09, 5.73], [9.24, 6.31, 2.88], [9.26, 0.83, 2.08], [1.31, 6.94, 1.65], [2.65, 0.03, 7.24], [2.35, 10.22, 4.89], [10.01, 9.31, 10.88], [7.74, 10.22, 9.88], [0.03, 0.02, 6.26], [3.48, 0.01, 2.06], [1.1, 6.18, 7.61], [6.78, 5.23, 2.28], [7.01, 5.87, 7.64], [4.47, 10.21, 8.59], [8.12, 2.13, 10.39], [2.32, 2.64, 7.94], [6.34, 7.67, 9.64], [3.25, 1.89, 10.37], [2.99, 2.91, 1.83], [10.58, 0.48, 9.28], [3.51, 8.48, 0.6], [3.36, 5.47, 4.26], [10.37, 3.93, 9.39], [6.43, 6.75, 4.49], [8.66, 9.45, 2.34], [1.9, 4.71, 10.56], [3.59, 8.02, 3.36], [0.32, 9.07, 3.12], [9.29, 6.19, 6.71], [5.54, 10.03, 0.44], [1.18, 10.49, 0.19], [0.44, 2.6, 0.53], [8.65, 1.19, 7.21], [4.92, 3.97, 3.25], [1.05, 6.54, 4.52], [5.01, 2.02, 6.93], [5.59, 8.03, 7.02], [6.68, 1.8, 4.32], [10.49, 5.02, 0.84], [8.46, 8.27, 4.74], [2.86, 7.98, 6.08], [0.77, 0.9, 2.5], [5.82, 3.22, 0.62], [0.11, 8.52, 5.84], [3.87, 1.94, 4.43], [5.12, 4.34, 9.45], [9.43, 6.95, 9.22], [6.68, 1.14, 1.84], [5.77, 7.58, 1.97], [7.69, 4.89, 10.27], [8.74, 8.77, 7.2], [8.13, 7.32, 0.85], [3.93, 5.58, 1.16], [10.7, 2.69, 7.05], [3.69, 7.13, 9.38], [0.86, 3.96, 3.11], [8.59, 3.45, 2.14], [8.92, 10.85, 4.94], [1.58, 1.75, 5.5], [5.2, 10.61, 5.54]], "Si": [[0.38, 4.05, 10.74], [1.64, 0.21, 5.96], [0.18, 10.04, 9.9], [1.36, 2.87, 6.68]]}}, "density": {"method": "The volume that VASP's r²SCAN+rVV10 gave after the learned potential's quench.", "known_error": "It was 4% from the measured density (root mean square) in 45 oxide glasses and dense films.", "g_per_cm3": 7.5}, "thermal_conductivity": {"method": "Calculated by the harmonic theory of Allen and Feldman, in r²SCAN+rVV10 without spin, by our plane-wave PAW DFT code. That relaxed the cell's atoms again at its volume, to 0.003 eV/Å, and found its force constants by perturbation theory, at 500 eV and Γ. They were interpolated to 4×4×4 wavevectors, with the long-ranged forces of the Born charges. A mode's diffusivity sums its couplings to the others by the heat flux, and we gave that sum's delta function a Gaussian's standard deviation of 1.2 meV, which is four spacings of the lower half of the modes. The modes have Bose–Einstein statistics, and the structure is frozen at every temperature. Anharmonicity, the long free paths of sound waves, any electrons' heat and a film's interfaces are left out.", "known_error": "It usually reads low, and it failed its check on films. For about 55 bulk oxide glasses at room temperature, it gave a median 0.8 of the measured value, and 0.65 to 1.1 for eight in ten. About a quarter of those were measured as diffusivities, which we multiplied by our own heat capacities. For 19 oxide and nitride films the median was 0.8 too, but that range was 0.5 to 1.6, and it predicted the changes between one laboratory's films no better than assuming none. In–Zn and In–Ga–Zn oxides read 0.45 to 0.75, and no oxide of Hf or Zr could be checked. Other temperatures are nearly unchecked, and the cold values can be much lower still, as Si₃N₄'s was at 100 K.", "at_300_k_w_per_m_k": 0.652, "along_x_y_and_z_at_300_k_w_per_m_k": [0.645, 0.729, 0.581], "by_temperature_w_per_m_k": {"100 K": 0.337, "150 K": 0.451, "200 K": 0.538, "250 K": 0.604, "300 K": 0.652, "400 K": 0.714, "500 K": 0.75, "600 K": 0.772}}, "dielectric_response": {"method": "Perturbation theory in r²SCAN+rVV10 by our DFT code, on a shifted 2×2×2 mesh, with the ions' part from the harmonic modes at Γ. One soft mode can dominate that part in a cell.", "known_error": "These weren't themselves checked against measurements. In 356 oxide cells both constants were a median 2% above those of a method in VASP, whose static constant erred by about 25% against measured oxides. That one was 1.6 to 1.8 times too high for five of nine films with much La or Zr, and only 0.4 to 0.6 of the four highest measured constants, those of Nb₂O₅, SrTa₂O₆, LaLuO₃ and a bismuth borate.", "electronic_dielectric_constant": 3.75, "static_dielectric_constant": 14.0, "mean_born_charges_e": {"Ge": 3.8, "Hf": 4.86, "O": -2.28, "Si": 3.51}}, "run_times": ["r²SCAN+rVV10 relaxation, perturbation theory with a field and Allen–Feldman sums in our DFT code (99 atoms): 954 s on 16 vCPUs (AMD EPYC)."]}